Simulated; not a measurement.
{"formula": "Sr3Ga3Ge2", "space_group": "Cmcm", "property": "electric field gradients and quadrupole couplings", "method": {"name": "r²SCAN", "program": "dft", "known_error": "In our tests on 74 crystals, 83 quadrupole couplings of various elements lay typically 10% from the measured ones, and within 25% four times in five, though small ones can be far off."}, "notes": ["The gradients are for atoms at rest. Vzz is the tensor's principal value of largest size. A coupling is the size of eQVzz/h, for the isotope's tabulated quadrupole moment Q (Stone, IAEA, INDC(NDS)-0833, 2021). A site's number counts its element's sites in the structure's order."], "caution": "Some of these results are doubtful; see the notes after them.", "values": {"sites": {"Sr1": {"Vzz_1e21_V_per_m2": -2.05, "asymmetry": 0.36, "isotope": "87Sr", "quadrupole_coupling_size_MHz": 15.2, "highest_NQR_line_MHz": 2.5}, "Sr2": {"Vzz_1e21_V_per_m2": 2.35, "asymmetry": 0.53, "isotope": "87Sr", "quadrupole_coupling_size_MHz": 17.3, "highest_NQR_line_MHz": 2.82}, "Ga1": {"Vzz_1e21_V_per_m2": -2.81, "asymmetry": 0.68, "Vzz_axis": "along b", "isotope": "69Ga", "quadrupole_coupling_size_MHz": 11.6, "highest_NQR_line_MHz": 6.25}, "Ga2": {"Vzz_1e21_V_per_m2": -3.12, "asymmetry": 0.17, "Vzz_axis": "towards a neighbouring Ga", "isotope": "69Ga", "quadrupole_coupling_size_MHz": 12.9, "highest_NQR_line_MHz": 6.48}, "Ge": {"Vzz_1e21_V_per_m2": -7.75, "asymmetry": 0.19, "isotope": "73Ge", "quadrupole_coupling_size_MHz": 36.7, "highest_NQR_line_MHz": 6.1}}}, "structure": {"cell": {"a": 4.238, "b": 12.059, "c": 16.458}, "sites": [["Sr", "4c", 0, 0.042, 0.25], ["Sr", "8f", 0, 0.3412, 0.0926], ["Ga", "4c", 0, 0.7661, 0.25], ["Ga", "8f", 0, 0.0658, 0.0544], ["Ge", "8f", 0, 0.3635, 0.6185]], "relaxed_in": "r²SCAN", "starting_structure": "a calculated one from the Alexandria database"}, "ground_state": {"method": "r²SCAN", "program": "dft", "energy_above_hull_meV_per_atom": 55, "magnetic_order": "none"}, "notes_on_the_results": {"notes": ["At Ga1, a coarser mesh of k-points changes the gradient by 7%.", "By Löwdin's projections, Ga1's p orbital along the axis of Vzz holds 0.77 electrons, and the two across it 0.69 each on average; Ga2's p orbital along the axis of Vzz holds 0.75 electrons, and the two across it 0.76 each on average. These counts move charge from anions to cations, so they compare only between sites with like neighbours, and to about 0.03 electron. In our tests an imbalance of under 0.2 electron followed the gradient poorly.", "At Sr1, Sr2 and Ge, a coarser mesh of k-points may change the gradient by up to a quarter, or by 0.04 × 10²¹ V/m² where it is small."]}, "run_times": {"this_property": ["r²SCAN single point with electric field gradients, 2 runs (16 atoms): 14 s (192 k-points) and 24 s (480 k-points) on 16 vCPUs (AMD EPYC).", "r²SCAN single point (16 atoms, 192 k-points): 28 s on 16 vCPUs (Intel Xeon).", "Together these used 18 vCPU-minutes."]}}